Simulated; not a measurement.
{"formula": "CaBi2S4", "space_group": "Pnma", "property": "refractive index and optical absorption", "method": {"name": "r²SCAN+rVV10 by independent particles, moved to HSE06's gap, without excitons, local fields, phonons or spin–orbit coupling", "program": "dft", "known_error": "In our tests on 54 crystals with direct gaps over 1.2 eV, it missed the refractive index measured below the gap by 3% on average, while Abbe numbers were about a quarter too high, and absorption near the edge was often only half the measured."}, "notes": ["If p, d or f levels of Bi form a band edge, spin–orbit coupling mixes them, which can brighten a weak or forbidden transition, though not one that parity forbids, and can shrink the spread between polarisations.", "The onsets share the error of HSE06's gap. In our tests on 56 compounds of Tl, Pb or Bi, HSE06 without spin–orbit coupling missed the measured gap by 0.5 eV on average, and was usually too wide.", "Coordinates of k are in the reciprocal axes of the conventional cell.", "The remaining notes are on the crystal's structure and ground state.", "Without spin–orbit coupling, the gap in r²SCAN+rVV10 of a compound of Pb, Bi or Po can be far wider than the real one, as it is in PbTe and Bi₂Te₃.", "With spin–orbit coupling a gap in r²SCAN+rVV10 is usually too narrow, so it needn't be nearer the real one than the gap without."], "caution": "Some of these results are doubtful; see the notes after them.", "structure": {"cell": {"a": 13.52, "b": 3.936, "c": 13.21}, "sites": [["Ca", "4c", 0.125, 0.25, 0.0944], ["Bi", "4c", 0.3491, 0.25, 0.311], ["Bi", "4c", 0.3919, 0.25, 0.9226], ["S", "4c", 0.0339, 0.25, 0.894], ["S", "4c", 0.2558, 0.25, 0.4889], ["S", "4c", 0.2949, 0.25, 0.7427], ["S", "4c", 0.4794, 0.25, 0.1283]], "relaxed_in": "r²SCAN+rVV10", "starting_structure": "a calculated one from the Alexandria database"}, "values": {"refractive_index_at_long_wavelengths": 3.02, "electronic_permittivity": 9.09, "refractive_index_at_589_nm": 3.42, "refractive_index_at_589_nm_by_polarisation": {"along a": 3.43, "along b": 3.41, "along c": 3.41}, "birefringence_at_long_wavelengths": 0.052, "birefringence_at_589_nm": 0.02, "abbe_number": null, "onset_of_direct_absorption_at_1_per_μm_eV": 2.45, "onset_above_band_gap_eV": 0.34, "onset_of_direct_absorption_at_10_per_μm_eV": 2.91, "direct_absorption_at_589_nm_per_μm": 0, "efficiency_of_an_ideal_solar_cell_0.5_μm_thick_by_direct_absorption_percent": 12.3}, "ground_state": {"method": "r²SCAN+rVV10", "program": "dft", "energy_above_hull_meV_per_atom": 23, "magnetic_order": "none"}, "notes_on_the_results": {"notes": ["Every transition is moved up by 0.34 eV, which makes the least direct gap 2.16 eV, as in HSE06. The band gap in HSE06 is 2.11 eV, and without phonons nothing is absorbed between the two.", "The transition across r²SCAN+rVV10's least direct gap, at a point near k = (0.26, 0, 0), is forbidden or nearly so: its Kane energy 2|p|²/m is under 0.01 eV. The first transition at that point whose mean Kane energy is 1 eV or more lies 0.83 eV higher.", "Some polarisation reaches 1 per μm at 2.41 eV, and at 2.63 eV all of them do, a spread of 0.21 eV. By axis, it is first reached at 2.50 eV along a, 2.63 eV along b and 2.41 eV along c.", "Up to 9 eV, the mean ε₂, smoothed by 0.1 eV, has a peak of 20 at 4.4 eV.", "The mean index rises by 0.4908 from 656 to 486 nm, for an Abbe number of 4.9, which doesn't count, since the crystal absorbs at or near those wavelengths.", "Sunlight (AM1.5G) offers 12.4 mA/cm² above the band gap of 2.11 eV, of which a film 500 nm thick on a mirror, with no reflection at its front, absorbs 7.5. With only the radiative loss of a perfect absorber with that gap, a film's efficiency would be 12.3%.", "Spin–orbit coupling, which is left out, narrows the least direct gap by 0.69 eV, and may move the onsets by as much. The absorption at 589 nm could then be much stronger. A solar cell's efficiency could be far from this one."]}, "run_times": {"this_property": ["HSE06 single point with band energies (28 atoms, 12 k-points, bands at 7 k-points): 39 s on 32 vCPUs (AMD EPYC).", "r²SCAN+rVV10 single point with independent-particle optics (28 atoms, 24 k-points, 276 bands, k·p interpolation between the k-points): 3.3 min on 4 vCPUs (AMD EPYC).", "r²SCAN+rVV10 single point with independent-particle optics (28 atoms, 24 k-points, 1 k-point for the optics, 69 empty bands): 22 s on 16 vCPUs (AMD EPYC).", "Together these used 40 vCPU-minutes."]}}